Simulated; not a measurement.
{"formula": "Ba3V2Se8", "space_group": "R-3m", "property": "Bader charges", "method": {"name": "r²SCAN+rVV10, with Bader's analysis of the density", "program": "our DFT code", "known_error": "In our tests on over 100 crystals, our DFT code's and VASP's mean charges of an element differed by 0.01 e in the median, and by about 0.3 e at most, in perchlorates, where our DFT code's match a calculation with all the electrons."}, "notes": ["Sites are numbered by element in the order of the structure's list, and are given only where an element's atoms differ by 0.05 e or more.", "A Bader charge is not an oxidation state: in a salt it's usually smaller, and in an alloy it also counts how the atoms share the space.", "Our own script averages the atoms' charges, and gives any maximum of the density on a bond between two like atoms of a non-metal or metalloid to those atoms."], "caution": "The crystal's structure or ground state is in some doubt; see the notes after the results.", "structure": {"cell": {"a": 6.942, "c": 27.347}, "sites": [["Ba", "3a", 0, 0, 0], ["Ba", "6c", 0, 0, 0.2099], ["V", "6c", 0, 0, 0.4075], ["Se", "6c", 0, 0, 0.3251], ["Se", "18h", 0.1595, 0.8405, 0.1052]], "relaxed_in": "r²SCAN+rVV10", "starting_structure": "a calculated one from the Open Quantum Materials Database"}, "values": {"mean_charges_e": {"Ba": 1.51, "V": 1.44, "Se": -0.93}, "charges_of_unlike_sites_e": {"Ba1": 1.55, "Ba2": 1.49}, "mean_basin_volumes_Å3": {"Ba": 27.9, "V": 10.6, "Se": 34.5}}, "ground_state": {"method": "r²SCAN+rVV10", "program": "our DFT code", "energy_above_hull_meV_per_atom": 14, "magnetic_order": "none"}, "notes_on_the_results": {"notes": ["The remaining notes are on the crystal's structure and ground state.", "At its size, the gap in r²SCAN+rVV10 is typically 20 to 40% too narrow, by our tests, and can be under half the real one."]}, "run_times": {"this_property": ["Our DFT code, r²SCAN+rVV10 single point with Bader charges (13 atoms, 108 k-points): 37 s on 4 vCPUs (AMD EPYC)."]}}